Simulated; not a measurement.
{"property": "binding energies and charge levels of a defect pair", "host": "wurtzite AlN", "formula": "AlN", "space_group": "P6_3mc", "defect": "Li on a site of Al next to Mg on a site of Al", "symbol": "Li_Al–Mg_Al", "method": "The defects' values and the gaps are calculated by DFT, and not measured. The main ones are the hybrid HSE06's, with PBE0's and r²SCAN's beside them where those were obtained. The program is the DFT code (and for some runs version 0.2.0), a plane-wave PAW code, at 420 eV, with one mean-value k-point in each supercell. In every functional the cell is held at r²SCAN's lattice, and the host's sites and the distances between them are r²SCAN's. At each charge r²SCAN relaxed many starts in the small cell (sites, bonds made or broken, spins and random moves), and the best of those in the main cell. HSE06 then relaxed the best few at the charges that might be stable, with further starts where a carrier might settle on one atom. PBE0, whose gap is wider, relaxed HSE06's lowest states again. Charged cells have Kumagai and Oba's correction (Phys. Rev. B 89, 195205), by our own code, with the static permittivity. Band edges are the perfect crystal's in the same functional, a hybrid's from a coarse mesh plus r²SCAN's change to a fine one, and they aren't shifted to the measured gap. As a check of the size, r²SCAN's lowest structures were relaxed again in the large cell. There is no spin–orbit coupling, dispersion term or vibrational energy. Each run's spin is collinear and fixed. Open shells with no net spin were tried only on dangling bonds in a covalent crystal, or where some moments had turned over by themselves. Holes on separate anions were mostly tried only with parallel spins, so their net spin is undecided.", "known_error": "Against 60 measured levels of pairs, most of them in Si and none a deep one in an oxide, this method's HSE06 missed by 0.09 eV on average and by at most 0.42, so close levels or spins may be in the wrong order, and 14 of the 60 came out metastable or at or beyond a band's edge. Against 18 measured binding energies HSE06 missed by 0.21 eV on average and by at most 0.74, nearly always binding too strongly. Other functionals' values weren't checked against measurements. Levels in wide-gap oxides and nitrides are probably less sure, since they move with the share of exact exchange. The large cell moved about 95% of r²SCAN's levels and bindings by 0.09 eV or less, though it tends to move a layered host's further. Searching 61 defects again, with three times the random moves, found a lower state in HSE06 for 5 of them, by 0.2 to 0.5 eV, and at 7 of 183 stable charges.", "definitions": "The two parts are nearest neighbours of their kinds of site, and an interstitial lies beside its partner or on an atom beside it. A binding energy is the separate parts' energy less the pair's, so it's positive where they attract. At a fixed charge the parts share it in the cheapest way that their counted states allow, which may leave a hole (h⁺) or an electron (e⁻) to the crystal. At a given Fermi level each has its own stable charge, and electrons come and go at that level. A neutral defect is the lowest of its neutral state and its charged ones with their carriers given to the crystal, at the band's edge or self-trapped. Each charge has the lowest sites, shape and spin that were found for it, so a level may join states on unlike sites. Levels are thermodynamic. Stable charges, structures and unlabelled values are HSE06's. A level at or just beyond an edge is of a localised state, and may lie inside the real gap, above all where HSE06's is too narrow. Another functional's values are for the same charges, from its own valence band, and may lie outside its own gap. They're left out where no such state was obtained in it, or its lowest isn't counted. A state isn't counted if a carrier has over 30% of its weight spread on the far half of the atoms, so shallow, hydrogen-like levels are missing, and such a donor or acceptor shows as charged across the gap. Nor is one in which the host breaks down at an extreme charge, by joining its anions with more holes than the parts bring or by further atoms leaving their sites, though most that have a milder charge's shape do count, as do most pairs with v_O at +2. Such states weren't searched in full. A state's energy is its cell's less the perfect cell's, with its electrons exchanged at the valence band's top and no reservoir for its atoms. Its nearest atoms are in Å from its middle. An atom's moment is the spin in its share of the cell, which can be a neighbour's dangling bond's. A small v is a vacancy.", "notes_with_values_in_HSE06_unless_they_name_another_method": ["Some of these results are doubtful; see the notes after them."], "band_gap_eV": {"HSE06": 5.6, "PBE0": 6.32, "r2SCAN": 4.88}, "binding_energies": {"at_fixed_charge": [{"reaction": "Li_Al(+1) + Mg_Al(0) → Li_Al–Mg_Al(+1)", "binding_eV": {"HSE06": 0.34, "PBE0": 0.35, "r2SCAN": 0.11, "r2SCAN_in_the_large_cell": 0.11}}, {"reaction": "Li_Al(0) + Mg_Al(0) → Li_Al–Mg_Al(0)", "binding_eV": {"HSE06": 0.47, "PBE0": 0.48, "r2SCAN": 0.38, "r2SCAN_in_the_large_cell": 0.36}}, {"reaction": "Li_Al(0) + Mg_Al(-1) → Li_Al–Mg_Al(-1)", "binding_eV": {"HSE06": 0.22, "PBE0": 0.23, "r2SCAN": 0.18, "r2SCAN_in_the_large_cell": 0.17}}, {"reaction": "Li_Al(-1) + Mg_Al(-1) → Li_Al–Mg_Al(-2)", "binding_eV": {"HSE06": -0.27, "PBE0": -0.27, "r2SCAN": -0.32, "r2SCAN_in_the_large_cell": -0.3}}, {"reaction": "Li_Al(-2) + Mg_Al(-1) → Li_Al–Mg_Al(-3)", "binding_eV": {"HSE06": -1.17, "PBE0": -1.18, "r2SCAN": -1.18, "r2SCAN_in_the_large_cell": -1.14}}], "by_fermi_level_in_HSE06": [{"fermi_level": "the valence band's top", "reaction": "Li_Al(+1) + Mg_Al(0) → Li_Al–Mg_Al(+1)", "doubt": "Undecided, since in HSE06 it would move by +1.3 eV with the rearranged states that aren't counted.", "binding_eV": {"HSE06": 0.34}}, {"fermi_level": "mid-gap", "reaction": "Li_Al(-2) + Mg_Al(-1) → Li_Al–Mg_Al(-3)", "binding_eV": {"HSE06": -1.17}}, {"fermi_level": "the conduction band's bottom", "reaction": "Li_Al(-2) + Mg_Al(-1) → Li_Al–Mg_Al(-3)", "binding_eV": {"HSE06": -1.17}}], "between_neutral_defects_in_HSE06": {"binding_eV": {"HSE06": 0.47}, "with_their_carriers_in_the_crystal": []}, "further_apart_in_r2SCAN": {"charge": -3, "about": "Some pairings beyond nearest neighbours, on the nearest pair's kinds of site, each relaxed once at its spin, with no search. A negative energy means that it's bound more strongly.", "pairings": [{"sites_apart_Å": 4.37, "energy_above_the_nearest_pair_eV": {"r2SCAN": -0.47}}, {"sites_apart_Å": 4.37, "energy_above_the_nearest_pair_eV": {"r2SCAN": -0.46}}, {"sites_apart_Å": 4.37, "energy_above_the_nearest_pair_eV": {"r2SCAN": -0.42}}]}}, "stable_charges_in_HSE06": [1, 0, -1, -2, -3], "charge_transition_levels": [{"transition": "(+1/0)", "above_valence_band_eV": {"HSE06": 0.35, "PBE0": 0.72, "r2SCAN": -0.19, "r2SCAN_in_the_large_cell": -0.18}, "below_conduction_band_in_HSE06_eV": 5.25}, {"transition": "(0/-1)", "above_valence_band_eV": {"HSE06": 0.92, "PBE0": 1.29, "r2SCAN": 0.49, "r2SCAN_in_the_large_cell": 0.5}, "below_conduction_band_in_HSE06_eV": 4.68}, {"transition": "(-1/-2)", "above_valence_band_eV": {"HSE06": 1.59, "PBE0": 1.96, "r2SCAN": 1.12, "r2SCAN_in_the_large_cell": 1.1}, "below_conduction_band_in_HSE06_eV": 4.01}, {"transition": "(-2/-3)", "above_valence_band_eV": {"HSE06": 2.71, "PBE0": 3.09, "r2SCAN": 2.21, "r2SCAN_in_the_large_cell": 2.19}, "below_conduction_band_in_HSE06_eV": 2.89}], "parts_alone": {"Li_Al": {"stable_charges_in_HSE06": [1, 0, -1, -2], "charge_transition_levels": [{"transition": "(+1/0)", "above_valence_band_eV": {"HSE06": 0.48, "PBE0": 0.85, "r2SCAN": 0.08, "r2SCAN_in_the_large_cell": 0.07}, "below_conduction_band_in_HSE06_eV": 5.12}, {"transition": "(0/-1)", "above_valence_band_eV": {"HSE06": 1.1, "PBE0": 1.47, "r2SCAN": 0.63, "r2SCAN_in_the_large_cell": 0.63}, "below_conduction_band_in_HSE06_eV": 4.5}, {"transition": "(-1/-2)", "above_valence_band_eV": {"HSE06": 1.81, "PBE0": 2.18, "r2SCAN": 1.35, "r2SCAN_in_the_large_cell": 1.36}, "below_conduction_band_in_HSE06_eV": 3.79}]}, "Mg_Al": {"stable_charges_in_HSE06": [0, -1], "charge_transition_levels": [{"transition": "(0/-1)", "above_valence_band_eV": {"HSE06": 0.68, "PBE0": 1.04, "r2SCAN": 0.29, "r2SCAN_in_the_large_cell": 0.3}, "below_conduction_band_in_HSE06_eV": 4.92}]}}, "states": [{"method": "HSE06", "charge": 3, "stable_for_fermi_levels_eV": null, "net_spin_μB": 0, "structure": "One Li lies 0.34 Å from a 4-fold site of Al, with 4 N at 1.90 to 2.47 Å. One Mg lies on a 4-fold site of Al, with 4 N at 2.01 to 2.06 Å. Those two atoms are 3.07 Å apart.", "energy_eV": {"HSE06": -1040.229}, "of_which_Kumagai_Oba_correction_eV": 1.222}, {"method": "HSE06", "charge": 2, "stable_for_fermi_levels_eV": null, "net_spin_μB": 3, "structure": "One Mg lies on a 4-fold site of Al, with 4 N at 1.97 to 2.12 Å. One Li lies 0.63 Å from a 4-fold site of Al, with 4 N at 1.96 to 2.43 Å. Those two atoms are 2.67 Å apart. Its largest moments, in μB, are 0.77 on N, 0.74 on N, 0.74 on N, -0.74 on N, 0.66 on N and 0.13 on Li. With opposed moments it may be a broken-symmetry stand-in, in which case the true spin state and the gaps to other spins may differ.", "energy_eV": {"HSE06": -1043.097}, "of_which_Kumagai_Oba_correction_eV": 0.641}, {"method": "HSE06", "charge": 1, "stable_for_fermi_levels_eV": [0.0, 0.35], "net_spin_μB": 2, "structure": "One Mg lies on a 4-fold site of Al, with 4 N at 1.99 to 2.14 Å. One Li lies 0.67 Å from a 4-fold site of Al, with 4 N at 1.94 to 2.38 Å. Those two atoms are 2.66 Å apart. Its largest moments, in μB, are 0.76 on N, 0.75 on N, -0.75 on N, 0.74 on N and 0.11 on Li. With opposed moments it may be a broken-symmetry stand-in, in which case the true spin state and the gaps to other spins may differ.", "energy_eV": {"HSE06": -1043.404}, "of_which_Kumagai_Oba_correction_eV": 0.126, "nearest_atoms": ["Mg -0.79 -0.46 -0.97", "Li 0.79 0.46 0.97", "N -0.88 -0.51 1.17", "N -2.44 0.52 -1.46", "N -0.78 -2.39 -1.46", "N 0.90 0.52 -1.40", "N 0.78 2.50 0.96", "N 2.55 -0.57 0.96", "N 0.78 0.45 3.73"], "next_state_found": {"method": "HSE06", "higher_by_eV": {"HSE06": 0.02}, "net_spin_μB": 0, "structure": "One Mg lies on a 4-fold site of Al, with 4 N at 1.99 to 2.14 Å. One Li lies 0.69 Å from a 4-fold site of Al, with 4 N at 1.94 to 2.36 Å. Those two atoms are 2.65 Å apart. Its largest moments, in μB, are -0.77 on N, 0.75 on N, -0.75 on N and 0.74 on N. With opposed moments it may be a broken-symmetry stand-in, in which case the true spin state and the gaps to other spins may differ."}}, {"method": "HSE06", "charge": 0, "stable_for_fermi_levels_eV": [0.35, 0.92], "net_spin_μB": 3, "structure": "One Mg lies on a 4-fold site of Al, with 4 N at 1.99 to 2.08 Å. One Li lies on a 4-fold site of Al, with 4 N at 1.97 to 2.12 Å. Those two atoms are 2.99 Å apart. Its largest moments, in μB, are 0.75 on N, 0.73 on N, 0.73 on N, 0.19 on N and 0.12 on Li.", "energy_eV": {"HSE06": -1043.059}, "of_which_Kumagai_Oba_correction_eV": 0, "nearest_atoms": ["Mg -0.76 -0.44 -1.21", "Li 0.76 0.44 1.21", "N -0.92 -0.53 0.86", "N 0.90 0.52 -1.76", "N -2.44 0.51 -1.76", "N -0.78 -2.37 -1.76", "N 0.77 0.45 3.25", "N 2.53 -0.57 0.67", "N 0.77 2.49 0.67"], "next_state_found": {"method": "HSE06", "higher_by_eV": {"HSE06": 0.03}, "net_spin_μB": 1, "structure": "One Mg lies on a 4-fold site of Al, with 4 N at 1.99 to 2.09 Å. One Li lies on a 4-fold site of Al, with 4 N at 1.97 to 2.13 Å. Those two atoms are 3.01 Å apart. Its largest moments, in μB, are -0.74 on N, 0.74 on N and 0.74 on N. With opposed moments it may be a broken-symmetry stand-in, in which case the true spin state and the gaps to other spins may differ."}}, {"method": "HSE06", "charge": -1, "stable_for_fermi_levels_eV": [0.92, 1.59], "net_spin_μB": 2, "structure": "One Li lies on a 4-fold site of Al, with 4 N at 1.92 to 2.23 Å. One Mg lies on a 4-fold site of Al, with 4 N at 2.00 to 2.05 Å. Those two atoms are 3.22 Å apart. Its largest moments, in μB, are 0.76 on N and 0.76 on N.", "energy_eV": {"HSE06": -1042.135}, "of_which_Kumagai_Oba_correction_eV": 0.251, "nearest_atoms": ["Li -0.85 -0.49 -1.28", "Mg 0.85 0.49 1.28", "N -0.74 -2.34 -1.78", "N -2.39 0.53 -1.78", "N 2.47 -0.52 0.68", "N 0.79 2.41 0.68", "N -0.87 -0.50 0.88", "N 0.79 0.46 3.33", "N 1.02 0.59 -1.83"], "next_state_found": {"method": "HSE06", "higher_by_eV": {"HSE06": 0.07}, "net_spin_μB": 2, "structure": "One Mg lies on a 4-fold site of Al, with 4 N at 1.99 to 2.03 Å. One Li lies on a 4-fold site of Al, with 4 N at 1.90 to 2.30 Å. Those two atoms are 3.16 Å apart. Its largest moments, in μB, are 0.78 on N and 0.73 on N."}}, {"method": "HSE06", "charge": -2, "stable_for_fermi_levels_eV": [1.59, 2.71], "net_spin_μB": 1, "structure": "One Li lies on a 4-fold site of Al, with 4 N at 1.96 to 2.26 Å. One Mg lies on a 4-fold site of Al, with 4 N at 2.00 to 2.09 Å. Those two atoms are 3.15 Å apart. Its largest moments, in μB, are 0.77 on N.", "energy_eV": {"HSE06": -1040.542}, "of_which_Kumagai_Oba_correction_eV": 0.907, "nearest_atoms": ["Li -0.78 -0.46 -1.28", "Mg 0.78 0.46 1.28", "N 0.87 0.51 -1.71", "N -2.46 0.49 -1.72", "N -0.81 -2.38 -1.72", "N 2.43 -0.55 0.74", "N 0.75 2.39 0.74", "N -0.93 -0.54 0.97", "N 0.74 0.43 3.37"], "next_state_found": {"method": "HSE06", "higher_by_eV": {"HSE06": 0.07}, "net_spin_μB": 1, "structure": "One Li lies on a 4-fold site of Al, with 4 N at 1.96 to 2.21 Å. One Mg lies on a 4-fold site of Al, with 4 N at 1.99 to 2.05 Å. Those two atoms are 3.16 Å apart. Its largest moments, in μB, are 0.78 on N."}}, {"method": "HSE06", "charge": -3, "stable_for_fermi_levels_eV": [2.71, 5.6], "net_spin_μB": 0, "structure": "One Mg lies on a 4-fold site of Al, with 4 N at 1.99 to 2.06 Å. One Li lies on a 4-fold site of Al, with 4 N at 1.96 to 2.07 Å. Those two atoms are 3.01 Å apart.", "energy_eV": {"HSE06": -1037.829}, "of_which_Kumagai_Oba_correction_eV": 1.985, "nearest_atoms": ["Mg -0.76 -0.44 -1.22", "Li 0.76 0.44 1.22", "N -0.89 -0.51 0.76", "N 0.89 0.51 -1.93", "N 2.44 -0.53 0.57", "N 0.77 2.38 0.57", "N -2.45 0.51 -1.92", "N -0.79 -2.38 -1.92", "N 0.78 0.45 3.29"], "next_state_found": {"method": "HSE06", "higher_by_eV": {"HSE06": 0.08}, "net_spin_μB": 0, "structure": "One Li lies on a 4-fold site of Al, with 4 N at 1.95 to 2.08 Å. One Mg lies on a 4-fold site of Al, with 4 N at 1.95 to 2.06 Å. Those two atoms are 3.06 Å apart."}}], "search": {"charges_tried": [-5, -4, -3, -2, -1, 0, 1, 2, 3], "r2SCAN_relaxations_in_the_small_cell": 463, "r2SCAN_relaxations_in_the_main_cell": 61, "HSE06_relaxations": 46}, "host_crystal": {"lattice": "relaxed in r²SCAN", "primitive_cell_Å": ["3.1066 0.0000 0.0000", "-1.5533 2.6904 0.0000", "0.0000 0.0000 4.9785"], "atoms_Å": ["Al 0.0000 1.7936 0.0010", "Al 1.5533 0.8968 2.4902", "N 0.0000 1.7936 1.9008", "N 1.5533 0.8968 4.3900"], "static_permittivity_in_r2SCAN_xx_yy_zz": [7.7, 7.7, 9.1], "supercells": {"small": {"atoms": 72, "nearest_image_Å": 9.6}, "main": {"atoms": 160, "nearest_image_Å": 12.4, "matrix": [[-4, 0, 0], [1, -2, 2], [2, 5, 0]], "k_point": [0.188, 0.145, 0.25]}, "large": {"atoms": 320, "nearest_image_Å": 15.9}}}, "notes_on_the_results": {"notes_with_values_in_HSE06_unless_they_name_another_method": ["Li_Al–Mg_Al(+1) has another spin within 0.1 eV, so its spin is undecided.", "Li_Al–Mg_Al(0) has another spin within 0.1 eV, so its spin is undecided.", "Li_Al–Mg_Al(+2) has a state in which atoms of the host have joined or left their sites to take the further holes, which isn't counted. It would lie under the less positive charges for a Fermi level below 0.50 eV.", "Li_Al–Mg_Al(+3) has a state in which atoms of the host have joined or left their sites to take the further holes, which isn't counted. It would lie under the less positive charges for a Fermi level below 0.69 eV.", "Li_Al(+1) has another spin within 0.1 eV, so its spin is undecided.", "Li_Al(+3) has a state in which atoms of the host have joined or left their sites to take the further holes, which isn't counted. It would lie under the less positive charges for a Fermi level below 0.23 eV.", "Li_Al(+4) has a state in which atoms of the host have joined or left their sites to take the further holes, which isn't counted. It would lie under the less positive charges for a Fermi level below 0.09 eV."]}, "run_times": ["search of many r²SCAN relaxations, four at a time, in the small cell, 13 runs (72 atoms): 378 to 1,122 s each on 16 vCPUs (AMD EPYC).", "r²SCAN relaxation, in the main cell, 65 runs: 26 to 172 s each on 8 vCPUs (AMD EPYC, Intel Xeon).", "HSE06 band edges, in the primitive cell (4 atoms): 8 s on 32 vCPUs (AMD EPYC).", "r²SCAN band edges, in the primitive cell, 2 runs (4 atoms): 6 to 10 s each on 32 vCPUs (AMD EPYC).", "HSE06 relaxation, in the main cell, 47 runs: 5 to 159 s each on one H100.", "r²SCAN relaxation, in the large cell: 29 s on 32 vCPUs (AMD EPYC).", "r²SCAN relaxation, in the large cell, 5 runs: 5 to 7 s each on one H100.", "PBE0 relaxation, in the main cell, 6 runs: 4 to 10 s each on one H100.", "PBE0 band edges, in the primitive cell (4 atoms): 9 s on 32 vCPUs (AMD EPYC)."]}